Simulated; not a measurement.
{"film": "amorphous In–Ga oxide (In:Ga = 2:1)", "defect": "an oxygen vacancy", "method": "Plane-wave PAW DFT in VASP 6.6.1, with the potentials In_d, Ga_d_GW, Zn, O and H, at 450 eV, in a periodic amorphous cell of about 72 metal atoms, made self-consistent at the one k-point (¼, ¼, ¼). Each run begins with a rough one in PBEsol, which in a charged cell gives a BRMIX warning, as it starts from neutral atoms. Every run is a single point at a structure that r²SCAN relaxed in our DFT code, in a cell that a learned potential had quenched. A defect's structure is a minimum from a search about one site. It needn't be the lowest there, nor its charge the stable one. The cell has one defect for about 100 O, and a uniform background cancels any charge. Its O are matched to the perfect film's by the least movement, which also names any vacant site, and a distance from the defect is from the nearest of that site and its H. The O K edge is the absorption of X-rays by one O's 1s electron, in the dipole approximation, as the mean of three polarisations. The cell is made self-consistent, without spin, with a whole 1s electron or half of one taken from that O and from the cell, in the meta-GGA r²SCAN or LAK. With that density held, the empty levels are found at four special k-points. A line's energy is its level, plus the cost in total energy of the whole hole in the same functional, plus one constant for each method, which puts crystalline ZnO's highest peak at 537.6 eV, the median of seven published spectra, which span 1.1 eV. Lines are Gaussians, 1 eV wide at half height, and there are no vibrations or excitations of a second electron. Everything is for 528 to 548 eV. The edge is where the cross-section first reaches 0.25 Mb, the mean energy is weighted by it, and a peak is a maximum that stands out by 3% of the highest. An initial-state shift is the depth of r²SCAN's 1s level with no hole, less the mean in the perfect cell. For that, the levels of the half of the atoms that lie furthest from the defect are aligned with the perfect cell's. The O is the hydroxyl's, or at a vacancy the one within 4 Å whose level the vacancy changes most, up or down. It's compared with the O at the same site of the perfect film. A film's spectrum would be the mean over all its O. In, Ga and Zn count as bonded to O within 2.65, 2.35 and 2.5 Å, and to H within 2.45, 2.2 and 2.25, and H to O within 1.3.", "film's_making": "The film is modelled by 8 cubic, periodic and stoichiometric cells of 180 atoms, with no surface and no hydrogen of their own. A learned potential cooled each from a melt, at 10 K/ps from 1,900 to 700 K, at no pressure. r²SCAN relaxed the cells to zero pressure, though a cube keeps a shear stress of about 1 GPa, and aged them: it put a vacancy (neutral, and +2) or a proton at each O, or a hydride beside each metal atom, relaxed, undid that and relaxed again, and kept any form that was over 0.04 eV lower with no O–O or metal–metal bond. A wider search can still find lower ones. A sputtered or ALD film isn't made so, and its structure may differ.", "known_errors": "At three sites in r²SCAN with a whole hole, a 3×3×3 mesh in place of the four k-points changed the cross-section by 1% on average, and moved the edge and peaks by at most 0.1 eV, though a faint peak can come or go. No larger cell was tried, and no second code has repeated a spectrum.", "lab_check": "Six measured peaks of crystalline β-Ga₂O₃, In₂O₃ and Mg(OH)₂ were compared with our nearest ones. On the scale that we had fixed beforehand, from the highest peaks of ZnO and MgO, r²SCAN's with a whole hole were 1.0 eV off on average, or 30% of the peaks' spacing, which misses our bar of 15%. That matched different peaks of MgO, so after seeing the spectra we set the scale here on ZnO alone. On it the miss is 0.5 eV (15%) with a whole hole in either functional, which is no fresh test. Half a hole does as well on the oxides, but gives no separate first peak in the hydroxide. The heights weren't checked, and we found no measured spectrum of a film like these or of a defect.", "series": "O K edges: oxygen vacancies in amorphous In–Ga oxide (In:Ga = 2:1)", "cell": {"name": "cell 6, site 137", "atoms_with_no_defect": "In48 Ga24 O108", "side_Å": 13.28, "film's_density_g/cm³": 6.44}, "charge": "0", "metals_about_the_vacant_site_in_the_perfect_film": "In2Ga", "atoms_within_4_Å_of_the_defect_or_described_below,_by_their_numbers_in_this_cell,_xyz_in_Å": "the vacant site: 0.00 0.00 0.00; In 14: 0.00 1.53 0.60; Ga 55: 0.46 -1.18 1.12; In 28: 1.46 0.85 -2.04; O 161: 2.47 1.17 -0.28; O 123: 0.09 2.51 -1.36; O 149: 0.46 -2.82 0.25; O 156: -0.02 -0.22 -2.93; O 154: -0.71 -1.52 2.52; O 167: 2.24 -1.10 1.76; O 122: -2.11 2.24 0.27; O 100: 2.33 -1.37 -1.58; O 138: -0.19 1.65 2.70; In 47: -1.89 -0.97 -2.54; O 124: -2.57 1.07 -2.13; O 129: -3.13 -1.33 -0.89; In 31: 3.48 -0.72 0.11; In 6: -3.59 0.66 -0.32; In 1: 1.08 -3.07 -1.70; In 45: -1.81 0.13 3.28; O 98: -3.46 -0.11 1.73; O 126: 1.51 3.34 1.29", "O": "atom 161", "is": "the most changed O within 4 Å", "neighbours_(and_how_many_O_each_metal_has)": "In at 2.05 Å (6 O), In at 2.12 Å (6 O), In at 2.17 Å (6 O), In at 2.65 Å (5 O)", "from_the_defect_Å": 2.75, "in_the_perfect_film": "In at 2.05 Å (6 O), In at 2.08 Å (6 O), In at 2.15 Å (6 O)", "moved_from_there_Å": 0.12, "initial-state_shift_in_r²SCAN_eV": -0.04, "of_which_the_change_from_the_perfect_film_eV": 0.35, "absorption_in_the_perfect_film": {"cross-section_in_Mb_at_every_0.5_eV_from_528_eV": {"r²SCAN, whole hole": "0.00 0.00 0.00 0.00 0.01 0.04 0.10 0.24 0.42 0.65 0.90 1.02 0.90 0.71 0.54 0.54 0.67 0.75 0.71 0.69 0.76 0.77 0.73 0.70 0.62 0.54 0.49 0.45 0.40 0.38 0.36 0.29 0.25 0.25 0.25 0.26 0.27 0.28 0.31 0.34 0.34", "r²SCAN, half a hole": "0.00 0.00 0.00 0.01 0.03 0.07 0.16 0.27 0.40 0.59 0.83 1.00 1.03 0.85 0.65 0.66 0.76 0.77 0.74 0.80 0.90 0.93 0.95 0.92 0.82 0.73 0.68 0.60 0.54 0.51 0.42 0.33 0.30 0.29 0.29 0.29 0.30 0.33 0.37 0.38 0.36", "LAK, whole hole": "0.00 0.00 0.00 0.00 0.01 0.04 0.10 0.24 0.42 0.62 0.86 0.98 0.89 0.72 0.58 0.56 0.66 0.73 0.66 0.65 0.72 0.74 0.70 0.67 0.59 0.52 0.48 0.44 0.39 0.36 0.34 0.29 0.25 0.25 0.25 0.26 0.26 0.27 0.30 0.34 0.33"}, "peaks_in_eV_(and_Mb)": {"r²SCAN, whole hole": "533.5 (1.02), 536.5 (0.75), 538.3 (0.78)", "r²SCAN, half a hole": "533.8 (1.04), 536.2 (0.78), 539.0 (0.95)", "LAK, whole hole": "533.5 (0.98), 536.4 (0.73), 538.3 (0.75)"}, "edge_eV": {"r²SCAN, whole hole": 531.54, "r²SCAN, half a hole": 531.43, "LAK, whole hole": 531.54}, "mean_energy_eV": {"r²SCAN, whole hole": 538.18, "r²SCAN, half a hole": 538.4, "LAK, whole hole": 538.18}}, "absorption_with_the_defect": {"cross-section_in_Mb_at_every_0.5_eV_from_528_eV": {"r²SCAN, whole hole": "0.00 0.00 0.00 0.00 0.02 0.07 0.20 0.38 0.52 0.57 0.73 0.97 1.01 0.88 0.73 0.57 0.54 0.63 0.63 0.57 0.58 0.63 0.68 0.71 0.65 0.54 0.46 0.43 0.39 0.36 0.35 0.33 0.31 0.30 0.29 0.29 0.29 0.30 0.32 0.34 0.37", "r²SCAN, half a hole": "0.00 0.00 0.00 0.02 0.05 0.12 0.26 0.41 0.50 0.59 0.77 1.00 1.11 1.07 0.84 0.67 0.68 0.71 0.69 0.68 0.73 0.79 0.85 0.87 0.79 0.68 0.63 0.56 0.48 0.45 0.43 0.40 0.38 0.35 0.33 0.32 0.33 0.35 0.37 0.40 0.40", "LAK, whole hole": "0.00 0.00 0.00 0.00 0.02 0.08 0.21 0.38 0.49 0.55 0.72 0.95 0.99 0.86 0.72 0.57 0.54 0.61 0.60 0.54 0.55 0.60 0.66 0.68 0.62 0.52 0.45 0.41 0.38 0.35 0.33 0.32 0.31 0.30 0.29 0.29 0.29 0.29 0.31 0.35 0.37"}, "peaks_in_eV_(and_Mb)": {"r²SCAN, whole hole": "533.8 (1.03), 536.7 (0.65), 539.4 (0.71)", "r²SCAN, half a hole": "534.1 (1.12), 536.5 (0.71), 539.3 (0.87)", "LAK, whole hole": "533.8 (1.00), 536.7 (0.62), 539.4 (0.68)"}, "edge_eV": {"r²SCAN, whole hole": 531.16, "r²SCAN, half a hole": 530.98, "LAK, whole hole": 531.14}, "mean_energy_eV": {"r²SCAN, whole hole": 538.17, "r²SCAN, half a hole": 538.27, "LAK, whole hole": 538.17}}, "change_from_the_perfect_film_eV": {"edge": {"r²SCAN, whole hole": -0.39, "r²SCAN, half a hole": -0.45, "LAK, whole hole": -0.4}, "mean energy": {"r²SCAN, whole hole": -0.01, "r²SCAN, half a hole": -0.13, "LAK, whole hole": -0.01}}, "run_times": ["r²SCAN ground state, with core levels and field gradients, in VASP, 2 runs (179 to 180 atoms): 545 to 816 s each on 16 vCPUs (AMD EPYC, Intel Xeon).", "r²SCAN single point with a core hole, and its absorption at that density, in VASP, 2 runs (179 to 180 atoms): 1,811 to 2,488 s each on 16 vCPUs (AMD EPYC).", "r²SCAN single point with half a core hole, and its absorption at that density, in VASP, 2 runs (179 to 180 atoms): 1,775 to 4,007 s each on 16 vCPUs (AMD EPYC, Intel Xeon).", "LAK single point with a core hole, and its absorption at that density, in VASP, 2 runs (179 to 180 atoms): 1,955 to 2,507 s each on 16 vCPUs (AMD EPYC, Intel Xeon).", "LAK ground state, with core levels and field gradients, in VASP, 2 runs (179 to 180 atoms): 870 to 891 s each on 16 vCPUs (AMD EPYC)."]}